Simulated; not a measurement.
{"formula": "InAs", "space_group": "F-43m", "property": "point defect", "of": {"defect": "S on As's site"}, "method": {"name": "DD-RSH-CAM supercell at one k-point, with the atoms relaxed from where r²SCAN+rVV10 left them after a search in PBEsol, and corrected for its size, with r²SCAN+rVV10's changes of energy in a larger supercell of 128 atoms", "program": "VASP 6.6.1, with our DFT code for the band gap and the permittivities, and pydefect 0.10.1 for the correction", "known_error": "Seventeen donors' levels were 0.19 eV from measured ones on average, but the six deeper than 0.1 eV were 0.4 off and the worst 1.7; those tests had no larger supercell and no relaxation in the hybrid. This method failed a later check on impurities in Ge, which was that check's only host with a gap under 1 eV. It missed 3 of 7 measured levels, and we allowed at most a fifth. With each missed one put at a band edge, it was off by 30% of the gap on average, and a guess of mid-gap by 38%. That leaves out 23 more, which it hadn't settled or hadn't been run for."}, "notes": ["Those differ slightly, which adds to the error of any difference between the runs, and can by itself fail a check.", "Charges from +1 to −1 were calculated, in a supercell of 54 atoms whose images lie 12.9 Å apart. There, at one mean-value k-point, away from Γ, VASP relaxed nine defect structures with PBEsol, and then, with r²SCAN+rVV10, the best at each charge that the defect held. A relaxation stops, often at its first step in the second functional, once it is predicted to gain under 4 meV more in the first or 8 meV in the second, and that gain is counted. One that runs out of steps may have up to 50 meV left. The size correction (after Kumagai and Oba) uses a static permittivity of 14.9, from our DFT code's perturbation theory with r²SCAN. That functional gives this crystal a direct gap of only 0.15 eV, so the permittivity is a rough one, from a coarse k-mesh that avoids the points of high symmetry.", "A shallow level's depth isn't the hybrid's own, since the model takes its mass and permittivity from the study in r²SCAN."], "caution": "Some of these results are doubtful; see the notes after them.", "structure": {"cell": {"a": 6.082}, "sites": [["In", "4a", 0, 0, 0], ["As", "4c", 0.25, 0.25, 0.25]], "relaxed_in": "r²SCAN+rVV10", "starting_structure": "a measured one from the Crystallography Open Database"}, "values": {"host_band_gap_eV": 0.47, "stable_charges": [1, 0], "further_charges_may_be_stable": true, "transition_levels": [{"charges": "+1/0", "above_valence_band_eV": 0.47, "below_conduction_band_eV": 0.0, "kind": "shallow donor"}]}, "ground_state": {"method": "r²SCAN+rVV10", "program": "our DFT code", "energy_above_hull_meV_per_atom": 0, "magnetic_order": "none"}, "notes_on_the_results": {"notes": ["VASP then relaxed the perfect cell and three of the defect's structures in DD-RSH-CAM, on the same lattice but without dispersion forces. The perfect cell's atoms hardly moved. The valence-band top is the perfect cell's highest level, moved by r²SCAN's step from its k-point to the true top, and the gap of 0.5 eV is DD-RSH-CAM's by our DFT code. DD-RSH-CAM's share of exact exchange falls from 100% at short range to 7% at long range, which is the inverse of the crystal's electronic permittivity, and is half way between at 0.4 Å.", "With r²SCAN+rVV10, VASP also relaxed the states that are stable or nearly so in a larger supercell, of 128 atoms whose images lie 17.2 Å apart, and corrected them likewise. That changed their energies by −0.02 eV at +1. DD-RSH-CAM wasn't run in that cell, and its energies at those charges are given the same changes.", "As the Fermi level rises through the gap, the defect's charge goes from +1 to 0. (+1/0) is shallow: no deeper state of its electron was found, and a hydrogen-like model with a calculated band mass of 0.046 free-electron masses binds it by under 0.01 eV. No negative state was found to be stable in the gap.", "Counting from the valence-band top, the study from r²SCAN+rVV10's energies, in HSE06's gap of 0.4 eV, has (+1/0) shallow, under 0.01 eV from the conduction-band bottom by a hydrogen-like model.", "At a charge of +1, it has 4 In at 2.64 to 2.69 Å, where As had 4 In at 2.63 Å.", "The defect's own relaxation in DD-RSH-CAM gained 0.00 eV at +1, 0.00 eV at 0 and 0.00 eV at −1.", "At a charge of −1 the extra electrons spread widely from each of the search's usual starting structures that settled in PBEsol, whose conduction band lies too low. So three distorted starting structures were relaxed again at a k-point where that band lies 0.63 eV higher. The lowest structure that kept those electrons localised wasn't the best at that charge back at the usual k-point. A DX centre isn't ruled out.", "With so narrow a gap in r²SCAN the bands are far from parabolic, so the band mass is rough, and so is a shallow level's depth. Only the nearest neighbours are listed, so longer bonds may be left out.", "The functionals r²SCAN+rVV10, HSE06 and DD-RSH-CAM agree that this defect can turn positive (a donor level), and that it is stable at a charge of +1 and 0. A level counts here however deep it is, and needn't dope the crystal. Further charges may be stable in each. The one level that can be compared is (+1/0): r²SCAN+rVV10, HSE06 and DD-RSH-CAM make it shallow by the same hydrogen-like model, and differ by 2% of the gap. These results aren't independent: each hybrid starts from r²SCAN+rVV10's structures and spins and tries no other charge, and r²SCAN+rVV10 takes HSE06's band edges.", "The remaining notes are on the crystal's structure and ground state.", "In r²SCAN+rVV10, a gap as narrow as this crystal's is often half the real one, or less."]}, "run_times": {"this_property": ["Our DFT code, r²SCAN DFPT permittivity and Born charges with their ground state (2 atoms, 9×9×9 k-mesh, 14×14×14 k-mesh for the density and further k-points of its own for the field's response): 18 s on 4 vCPUs (Intel Xeon).", "Our DFT code, RPA@r²SCAN dielectric matrix at one q-point with its ground state (2 atoms, 2×2×2 k-mesh, 505 empty bands, 150 eV screening cutoff): 3 s on 4 vCPUs (Intel Xeon).", "Our DFT code, DD-RSH-CAM single point (2 atoms, 7×7×7 k-mesh): 9 s on 16 vCPUs (Intel Xeon).", "Our DFT code, DD-RSH-CAM's screened stand-in single point with band energies, 2 runs (2 atoms, 7×7×7 k-mesh): 13 s (bands at 1 k-point) and 17 s (bands at 2 k-points) on 16 vCPUs (Intel Xeon).", "Our DFT code, r²SCAN single point, 2 runs (2 atoms): 2 s (6×6×6 k-mesh) and 6 s (9×9×9 k-mesh) on 4 vCPUs (AMD EPYC 9R45).", "Our DFT code, r²SCAN single point with band energies, 4 runs (2 atoms, 7×7×7 k-mesh): from 3 s (bands at 2 k-points) to 5 s (bands at 4 k-points) on 4 vCPUs, summing to 16 s.", "Our DFT code, HSE06 single point with band energies, 2 runs (2 atoms, 7×7×7 k-mesh): 5 s (bands at 1 k-point) and 17 s (bands at 2 k-points) on 16 vCPUs (AMD EPYC).", "Our DFT code, r²SCAN DFPT permittivity and Born charges with their ground state (2 atoms, 5×5×5 k-mesh): 16 s on 4 vCPUs (Intel Xeon Platinum 8488C).", "Our DFT code, r²SCAN DFPT Γ-point phonons with their ground state (2 atoms, 5×5×5 k-mesh): 31 s on 4 vCPUs (Intel Xeon Platinum 8259CL).", "pydefect, finite-size charge corrections, 14 runs: 2 to 4 s each on 4 vCPUs, summing to 34 s.", "Its runs, timed or not, include those on the perfect crystal, and the semilocal search for the defect's structures."]}}